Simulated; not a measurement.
{"formula": "NaCdVCl6", "space_group": "P-31c", "property": "refractive index and optical absorption", "method": {"name": "r²SCAN+U+rVV10 by independent particles, moved to HSE06's gap, without excitons, local fields, phonons or spin–orbit coupling", "program": "dft", "known_error": "We have no test on magnets, and in our tests on 54 other crystals with direct gaps over 1.2 eV, it missed the refractive index measured below the gap by 3% on average."}, "notes": ["In a magnet one shift for all transitions is crude, and those within an ion's own shell, which colour many such crystals, are missing.", "The onsets share the error of HSE06's gap. In our tests on 44 magnetic insulators of 3d metals, HSE06 missed the measured gap, mostly an edge of absorption, by 0.7 eV on average, and was usually too wide.", "The remaining notes are on the crystal's structure and ground state.", "In our tests on five chlorides and bromides, the gap in r²SCAN with a U was up to 1.5 eV too narrow.", "r²SCAN+U+rVV10 can choose the wrong magnetic order, or give one to a crystal that really has none."], "caution": "Some of these results are doubtful; see the notes after them.", "values": {"refractive_index_at_long_wavelengths": 1.81, "electronic_permittivity": 3.29, "refractive_index_at_589_nm": 1.86, "refractive_index_at_589_nm_by_polarisation": {"across c": 1.87, "along c": 1.83}, "birefringence_at_long_wavelengths": 0.038, "birefringence_at_589_nm": 0.043, "abbe_number": 24, "onset_of_direct_absorption_at_1_per_μm_eV": 3.1, "onset_above_band_gap_eV": 0.12, "onset_of_direct_absorption_at_10_per_μm_eV": 5.47, "direct_absorption_at_589_nm_per_μm": 0, "efficiency_of_an_ideal_solar_cell_0.5_μm_thick_by_direct_absorption_percent": 1.6}, "structure": {"cell": {"a": 6.468, "c": 11.779}, "sites": [["Na", "2b", 0, 0, 0], ["Cd", "2c", "1/3", "2/3", 0.25], ["V", "2d", "2/3", "1/3", 0.25], ["Cl", "12i", 0.0267, 0.3681, 0.6326]], "relaxed_in": "r²SCAN+U+rVV10 (U = 1 eV on V)", "starting_structure": "a calculated one from the Alexandria database"}, "ground_state": {"method": "r²SCAN+U+rVV10", "program": "dft", "energy_above_hull_meV_per_atom": 7, "magnetic_order": "antiferromagnetic", "kind_of_order_is_decided_in_this_method": false}, "notes_on_the_results": {"notes": ["Every transition is moved up by 1.44 eV, which makes the least direct gap 3.01 eV, as in HSE06. That is also its band gap, to within 0.02 eV.", "The transition across r²SCAN+U+rVV10's least direct gap is forbidden or nearly so: its Kane energy 2|p|²/m is under 0.01 eV. No transition at that point up to 3.0 eV higher has a mean Kane energy of 1 eV.", "The polarisations' onsets lie close together: their spread, from where one reaches 1 per μm to where all do, is 0.07 eV.", "Up to 10 eV, the mean ε₂, smoothed by 0.1 eV, has peaks of 0.81 at 4.0 eV, 3.6 at 7.3 eV and 3.4 at 8.2 eV.", "Sunlight (AM1.5G) offers 1.9 mA/cm² above the band gap of 2.99 eV, of which a film 500 nm thick on a mirror, with no reflection at its front, absorbs 0.6. With only the radiative loss of a perfect absorber with that gap, a film's efficiency would be 1.6%.", "The order of its spins splits polarisations that the given structure makes alike, so the spread of the onsets is unsure, and the birefringence may owe something to that order.", "The remaining notes are on the crystal's structure and ground state.", "The magnetic order is undecided, since the lowest states are too close to rank with confidence.", "The gap depends on the order: in r²SCAN+U+rVV10 and on the same k-points, another state, with a net moment of 2.0 μB per formula unit, has a gap that is 0.19 eV narrower."]}, "run_times": {"this_property": ["HSE06 single point with band energies (36 atoms, 8 k-points, bands at 4 k-points, spin-polarised): 1.7 min on 32 vCPUs (Intel Xeon).", "r²SCAN+U+rVV10 single point with independent-particle optics (36 atoms, 72 k-points, 345 bands, k·p interpolation between the k-points, spin-polarised): 6.7 min on 16 vCPUs (Intel Xeon).", "r²SCAN+U+rVV10 single point with independent-particle optics (36 atoms, 72 k-points, 1 k-point for the optics, 81 empty bands, spin-polarised): 2.9 min on 16 vCPUs (Intel Xeon).", "Together these used 3.5 vCPU-hours."]}}